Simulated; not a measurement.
{"formula": "Mg4InGa15", "space_group": "P4/mmm", "property": "optical response and colour of a metal", "method": {"name": "r²SCAN", "program": "dft", "known_error": "In our tests on 21 metals, its reflectance near 633 nm missed the measured one by 4 percentage points in the median, but by 19 to 28 in copper, TiN and AuAl₂, and in an earlier test by 38 in VN."}, "notes": ["The spectrum is that of independent particles, without local fields or spin–orbit coupling. The free electrons' damping isn't calculated, but taken as 0.1 eV. The transitions between bands are smeared by 0.1 eV, and their lifetimes, which would smooth peaks and dips, are left out.", "A reflectance is a flat surface's at normal incidence, and the colour is that of its mirror reflection in daylight. They and ε are means over polarisations. The film is free-standing and has that mean ε, and the sunlight is AM1.5G. The sphere is far smaller than the wavelength, and a value for a range is a mean over photon energy.", "The lowest plasmon is taken as the first energy at which ε₁ rises through zero with an ε₂ under 2, or under 5 if that zero is sharp. The strongest peak of energy loss can lie far higher. Over 8 eV ε₁ often grazes zero, so the plasmon can be many eV wide, and another zero could have counted. Its energy hasn't been tested against measurement."], "structure": {"cell": {"a": 4.125, "c": 21.487}, "sites": [["Mg", "2g", 0, 0, 0.208], ["Mg", "2g", 0, 0, 0.4025], ["In", "1a", 0, 0, 0], ["Ga", "1c", 0.5, 0.5, 0], ["Ga", "2e", 0, 0.5, 0.5], ["Ga", "2h", 0.5, 0.5, 0.2084], ["Ga", "2h", 0.5, 0.5, 0.4027], ["Ga", "4i", 0, 0.5, 0.1098], ["Ga", "4i", 0, 0.5, 0.3053]], "relaxed_in": "r²SCAN", "starting_structure": "a calculated one from the Alexandria database"}, "values": {"unscreened_plasma_energy_of_free_electrons_eV": 8.53, "least_unscreened_plasma_energy_over_polarisations_eV": 7.88, "polarisation_of_plasmon_and_onset": "across c", "lowest_plasmon_eV": 13.46, "interband_onset_eV": null, "reflectance_percent": {"450 nm": 89, "550 nm": 90, "633 nm": 90, "650 nm": 90}, "permittivity_at_633_nm": {"ε1": -49, "ε2": 21}, "interband_ε2": {"0.5 eV": 199, "0.75 eV": 149, "1 eV": 115, "1.25 eV": 65, "1.5 eV": 39, "2 eV": 19, "3 eV": 6.5, "5 eV": 1.6}, "plasmonic_quality_−ε1/ε2_at_633_nm": 2.4, "colour_CIELAB": {"L*": 96, "a*": 0, "b*": 1, "C*": 1}, "sunlight_absorbed_by_an_opaque_piece_percent": 10, "daylight_through_a_10_nm_film_percent": 10, "width_of_hyperbolic_range_eV": 0.0, "absorption_of_a_small_sphere_in_water_um2_per_um3": {"400 to 700 nm": 3.3, "700 to 1350 nm": 0.77}, "mean_interband_ε2_from_800_to_2500_nm": 107}, "ground_state": {"method": "r²SCAN", "program": "dft", "energy_above_hull_meV_per_atom": 94, "magnetic_order": "none"}, "notes_on_the_results": {"notes": ["The free electrons' plasma energy is 8.53 eV (8.8 across c and 7.9 along c). The plasmon is given for light polarised across c, where the crystal conducts best. With the transitions between bands, the lowest plasmon lies at 13.46 eV, where that polarisation's ε₁ rises through zero and ε₂, with the free electrons' part, is 0.06.", "For light polarised across c, the ε₂ of the transitions between bands is already over 1 at 0.3 eV, the lowest energy that is looked at, so no onset is given. A clear window, in which it stays under 1 just above the plasmon, is looked for only where the plasmon lies under 5 eV.", "At 633 nm, depending on the polarisation, it reflects 89% across c and 92% along c, a contrast of 3 points.", "The absorption of a small sphere of it in water has no strong, clear peak between 0.5 and 5 eV, but rises to 40 μm² per μm³ by 5 eV. The sphere's plasmon needs ε₁ near −3.5 and a small ε₂."]}, "run_times": {"this_property": ["r²SCAN single point with independent-particle optics (20 atoms, 162 k-points, 237 bands, k·p interpolation between the k-points): 5.0 min on 4 vCPUs (Intel Xeon)."]}}